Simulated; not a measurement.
{"material": "amorphous C at 3.079 g/cm³", "nominal_atomic_percent": {"C": 100.0}, "how_its_cells_were_made": "Learned potentials (NEPs) cooled 6 melts of about 100 atoms (starting temperature 5400 to 6000 K) at 200 to 820 K/ps, at the stated density. Of several coolings of each, the amorphous one of lowest energy was annealed by the learned potential PET-MAD. The amorphous ones were 4 from NEP89. VASP, in r²SCAN+rVV10 without spin, then relaxed each glass's atoms at 0 K. Springs hindered gas molecules from forming while it was hot. The density is an input. So fast a quench leaves far more dangling bonds than a real film has, and the composition may really crystallise or unmix.", "cells": 4, "density": {"method": "It's an input.", "g_per_cm3": 3.08}, "pressure": {"method": "The static pressure at that density, in r²SCAN+rVV10 by our DFT code.", "known_error": "It was within 1.5 GPa of VASP's in 19 films. It depends on the quench, and isn't a prediction of a deposited film's stress.", "gpa": 4.4}, "thermal_conductivity": {"method": "Calculated by the harmonic theory of Allen and Feldman, in r²SCAN+rVV10 without spin, by our plane-wave PAW DFT code. That relaxed each cell's atoms again at its volume, to 0.003 eV/Å, and found its force constants by perturbation theory, at 500 eV and the k-point (¼, ¼, ¼). They were interpolated to 4×4×4 wavevectors. The long-ranged forces of the Born charges are left out in every cell, where the filled and empty levels at that k-point, which may be a defect's, lie within 0.5 eV, and the levels there are smeared by 0.05 eV. A mode's diffusivity sums its couplings to the others by the heat flux, and we gave that sum's delta function a Gaussian's standard deviation of 3 to 3.1 meV, which is four spacings of the lower half of the modes. The modes have Bose–Einstein statistics, and the structure is frozen at every temperature. Anharmonicity, the long free paths of sound waves, any electrons' heat and a film's interfaces are left out.", "known_error": "It failed its check, and can read far too low. For 17 films of silicon nitride, silicon and carbon at room temperature, it gave a median 0.7 of the measured value, and 0.4 to 1.0 for eight in ten. It told them apart no better than one constant does. Hydrogenated silicon came out at a third of the measured value, and a bulk diamond-like carbon at under a tenth. Three carbon films read 0.8 to 1.5 at room temperature, and 0.4 to 0.9 at 100 K.", "numerical_tests": "In tests on ten networks' cells, more k-points moved the value at 300 K by 1% or less, and the Born charges' forces by up to 3%. Twice the atoms raised silicon's by 11%. VASP's force constants, with our own sum, agreed within about 1% in one cell.", "cautions": ["Some of these results are doubtful; see the notes after them."], "at_300_k_w_per_m_k": 2.32, "its_standard_error_over_the_cells": 0.02, "by_cell_at_300_k_w_per_m_k": {"1": 2.35, "2": 2.35, "3": 2.27, "4": 2.31}, "thermal_diffusivity_at_300_k_mm2_per_s": 1.17, "by_temperature_w_per_m_k": {"100 K": 0.484, "150 K": 0.961, "200 K": 1.46, "250 K": 1.92, "300 K": 2.32, "400 K": 2.93, "500 K": 3.34, "600 K": 3.62}, "notes_on_the_results": {"cautions": ["In every cell, halving or doubling the Gaussian changes the value at 300 K by 18 to 21%.", "In every cell, halving or doubling the Gaussian changes the value at 100 K by 51 to 57%."]}}, "minimum_thermal_conductivity": {"method": "Cahill and Pohl's formula, for comparison, with the speeds of sound from Voigt's averages of VASP's r²SCAN+rVV10 elastic constants. For those a learned potential proposed how the ions follow a strain.", "known_error": "For 17 films, the value at 300 K was a median 0.75 of the measured one, and 0.55 to 1.5 for eight in ten. It told them apart no better than one constant does.", "longitudinal_and_transverse_speeds_km_per_s": [15.8, 10.0], "at_300_k_w_per_m_k": 1.8, "at_high_temperature_w_per_m_k": 5.7}, "thermodynamics": {"method": "Our harmonic sums over the same r²SCAN+rVV10 modes of our DFT code, at constant volume.", "known_error": "They weren't checked against measurements. They leave out anharmonicity, expansion, the glass transition and the configurational entropy.", "heat_capacity_j_per_g_k": {"100 K": 0.0497, "150 K": 0.153, "200 K": 0.301, "250 K": 0.47, "300 K": 0.645, "400 K": 0.962, "500 K": 1.21, "600 K": 1.4}, "vibrational_entropy_at_300_k_j_per_k_and_mole_of_atoms": 3.64, "zero_point_energy_mev_per_atom": 170.0}, "vibrations": {"method": "Our sums over the same harmonic r²SCAN+rVV10 modes and Allen–Feldman diffusivities of our DFT code, with the cells pooled. A participation ratio is 1 where all atoms share a mode's energy equally.", "known_error": "They weren't checked against measurements. In four cells of various glasses, VASP's wavenumbers agreed within about 5 cm⁻¹ (root mean square). So small a cell describes the lowest band poorly, and overstates a localised mode's participation ratio.", "columns": ["per cent of the modes", "their mean diffusivity in mm²/s", "per cent of the conductivity at 300 K", "their mean participation ratio at Γ"], "by_wavenumber_per_cm": {"0 to 100": [0.1, 9.733, 2.2, null], "100 to 200": [0.4, 8.081, 9.3, null], "200 to 300": [1.8, 3.602, 16.2, 0.37], "300 to 400": [4.2, 1.656, 15.2, 0.45], "400 to 500": [6.1, 1.205, 14.0, 0.45], "500 to 600": [7.6, 1.027, 12.4, 0.51], "600 to 700": [8.8, 0.909, 10.4, 0.52], "700 to 800": [9.5, 0.824, 8.1, 0.54], "800 to 900": [9.8, 0.728, 5.7, 0.52], "900 to 1000": [9.4, 0.562, 3.3, 0.46], "1000 to 1100": [9.8, 0.39, 1.8, 0.44], "1100 to 1200": [10.3, 0.263, 0.9, 0.4], "1200 to 1300": [8.3, 0.137, 0.3, 0.29], "1300 to 1400": [6.8, 0.073, 0.1, 0.18], "1400 to 1500": [3.2, 0.029, 0.0, 0.08], "1500 to 1600": [1.3, 0.02, 0.0, 0.04], "1600 to 1700": [2.0, 0.011, 0.0, 0.03], "1700 to 1800": [0.4, 0.001, 0.0, 0.02], "1800 to 1900": [0.2, 0.0, 0.0, 0.02]}}, "notes_on_the_results": {"remarks": ["2 of the 6 melts ended with crystallites or stacked layers, and are left out."]}, "run_times": ["r²SCAN+rVV10 relaxation, perturbation theory and Allen–Feldman sums in our DFT code, 4 runs (100 atoms): 229 to 269 s each on 16 vCPUs (AMD EPYC)."]}